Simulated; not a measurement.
{"formula": "NbIrGe", "space_group": "Pnma", "property": "electric field gradients and quadrupole couplings", "method": {"name": "r²SCAN", "program": "dft", "known_error": "These runs use's own PAW data, which differ from the ground state's."}, "notes": ["The gradients are for atoms at rest. Vzz is the tensor's principal value of largest size. A coupling is the size of eQVzz/h, for the isotope's tabulated quadrupole moment Q (Stone, IAEA, INDC(NDS)-0833, 2021).", "Spin–orbit coupling is left out, which can move the gradients at and beside Ir. In our tests it moved some heavy elements' by next to nothing, and Bi's in Bi₂Se₃ by over half.", "The remaining notes are on the crystal's structure and ground state.", "A real form can lie above another if it is made at high pressure or temperature. DFT can also misrank two forms, as r²SCAN puts rutile above anatase, and hcp Co above bcc."], "caution": "Some of these results are doubtful; see the notes after them.", "structure": {"cell": {"a": 6.491, "b": 3.887, "c": 7.41}, "sites": [["Nb", "4c", 0.0255, 0.25, 0.1776], ["Ir", "4c", 0.1434, 0.25, 0.5623], ["Ge", "4c", 0.2608, 0.25, 0.8767]], "relaxed_in": "r²SCAN", "starting_structure": "a measured one from the Crystallography Open Database"}, "values": {"sites": {"Nb": {"Vzz_1e21_V_per_m2": -5.41, "asymmetry": 0.41, "isotope": "93Nb", "quadrupole_coupling_size_MHz": 41.9, "highest_NQR_line_MHz": 6.88}, "Ir": {"Vzz_1e21_V_per_m2": 2.57, "asymmetry": 0.66, "Vzz_axis": "at 47° to its shortest bond (to Ge)", "isotope": "191Ir", "quadrupole_coupling_size_MHz": 50.6, "highest_NQR_line_MHz": 27.1}, "Ge": {"Vzz_1e21_V_per_m2": 1.54, "asymmetry": 0.8, "isotope": "73Ge", "quadrupole_coupling_size_MHz": 7.28, "highest_NQR_line_MHz": 1.15}}}, "ground_state": {"method": "r²SCAN", "program": "dft", "energy_above_hull_meV_per_atom": 138, "magnetic_order": "none"}, "notes_on_the_results": {"notes": ["By Löwdin's projections in the DFT code, Ir's d orbitals hold 8.04 electrons, and dxy + dx²−y² − (dxz + dyz)/2 − dz² is 0.00, with z along the axis of Vzz. These counts move charge from anions to cations, so they compare only between sites with like neighbours, and to about 0.03 electron. A positive imbalance makes Vzz more positive, but uneven p orbitals, which aren't counted, often outweigh it.", "The gradient at Ir is less sure than the known error says.", "At Nb and Ge, a coarser mesh of k-points may change the gradient by up to a quarter, or by 0.04 × 10²¹ V/m² where it is small.", "Where the asymmetry is near 1, Vzz's sign and axis say little.", "The remaining notes are on the crystal's structure and ground state.", "The crystal lies 138 meV per atom above another structure of this formula, one from Alexandria in space group F-43m."]}, "run_times": {"this_property": ["r²SCAN single point with electric field gradients (12 atoms, 1,008 k-points): 83 s on 4 vCPUs (Intel Xeon).", "r²SCAN single point with electric field gradients on a coarser k-mesh as a check (12 atoms, 480 k-points): 55 s on 4 vCPUs (Intel Xeon).", "r²SCAN single point (12 atoms, 480 k-points): 42 s on 4 vCPUs (AMD EPYC).", "Together these used 12 vCPU-minutes."]}}